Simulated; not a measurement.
{"formula": "Ca3GeO", "space_group": "Pm-3m", "property": "point defect", "of": {"defect": "Fe on Ca's site"}, "method": {"name": "r²SCAN supercell at one k-point, searched from several starting structures in PBEsol, corrected for its size, and set against HSE06's band edges", "program": "VASP 6.6.1, with our DFT code for the band edges and the permittivity, and pydefect 0.10.1 for the correction", "known_error": "Twenty-nine levels of Ti to Cu, nearly all in tetrahedral semiconductors, were 0.2 eV from measured ones on average, but both in gaps of over 3.5 eV were 0.8 too high; formation energies were 0.5 eV off for Schottky and Frenkel pairs, nearly all in halides, and a like calculation of neutral oxygen vacancies was 0.8 eV off."}, "notes": ["Charges from +4 to −2 were calculated, in a supercell of 50 atoms whose images lie 10.5 Å apart. There, at one mean-value k-point, away from Γ, VASP relaxed 35 defect structures with PBEsol, and then, with r²SCAN, the best at each charge that the defect held. A relaxation stops, often at its first step in the second functional, once it is predicted to gain under 4 meV more in the first or 8 meV in the second, and that gain is counted. One that runs out of steps may have up to 50 meV left. The size correction (after Kumagai and Oba) uses a static permittivity of 31, from our DFT code's perturbation theory with r²SCAN. That functional gives this crystal a direct gap of only 0.24 eV, so the permittivity is a rough one, from a coarse k-mesh that avoids the points of high symmetry.", "Where Fe has a partly filled d or f shell, its levels are less sure, since r²SCAN misplaces such a shell.", "O₂ is taken as no richer than at 1000 K and 1 bar, and all else is at 0 K.", "An electron that might trap itself beside it wasn't sought. Places off the site weren't searched at a charge of 0, and so small an ion may lie lower at one. Only the nearest neighbours are listed, so longer bonds may be left out.", "The remaining notes are on the crystal's structure and ground state.", "A measured crystal that otherwise matches it is reported with a distortion to a lower symmetry, which the calculated one lacks."], "caution": "Some of these results are doubtful; see the notes after them.", "structure": {"cell": {"a": 4.705}, "sites": [["Ca", "3c", 0, 0.5, 0.5], ["Ge", "1a", 0, 0, 0], ["O", "1b", 0.5, 0.5, 0.5]], "relaxed_in": "r²SCAN", "starting_structure": "a calculated one from the Materials Project"}, "values": {"host_band_gap_eV": 0.49, "stable_charges": [0, -1], "transition_levels": [{"charges": "0/-1", "above_valence_band_eV": 0.1, "below_conduction_band_eV": 0.39}], "formation_energy_with_fermi_level_at_valence_band_top_eV": {"0": 2.56, "-1": 2.67, "-2": 3.46}, "formation_energy_with_fermi_level_in_mid_gap_eV": 2.42, "growth_for_these_energies": {"favours_the_defect": "most", "chemical_potentials_from_elements_at_0_K_eV": {"Fe": 0.0, "Ca": -0.76}, "in_equilibrium_with": ["elemental Fe", "solid CaO from the Materials Project", "solid CaGe from the Materials Project"]}, "unpaired_electrons": {"0": 4, "-1": 3}}, "ground_state": {"method": "r²SCAN", "program": "our DFT code", "energy_above_hull_meV_per_atom": 0, "magnetic_order": "none"}, "notes_on_the_results": {"notes": ["Aligned by the mean electrostatic potential, HSE06's valence-band top lies 0.14 eV below r²SCAN's, and its conduction-band bottom 0.12 eV above r²SCAN's, whose gap is 0.23 eV with the supercell's settings. Unless it is said below, a deep level stays put while those edges move, so its depth changes by that edge's shift.", "At a charge of 0, with four unpaired electrons and 91% of the atoms' spin on one Fe, it has 2 O at 2.17 Å and 4 Ge at 3.32 Å, where Ca had 2 O at 2.35 Å and 4 Ge at 3.33 Å. At a charge of −1, with three unpaired electrons and 95% of the atoms' spin on one Fe, it has 2 O at 2.25 Å and 4 Ge at 3.36 to 3.39 Å, where Ca had 2 O at 2.35 Å and 4 Ge at 3.33 Å.", "With the Fermi level at the valence-band top, the formation energy is 5.55 eV at a charge of +2. By these runs that charge is never stable, and in a larger cell the defect may not keep it.", "Another form of this crystal is 2 meV per atom lower, so this one may be unstable to a distortion that this supercell can't hold.", "The remaining notes are on the crystal's structure and ground state.", "In r²SCAN, a gap as narrow as this crystal's is often half the real one, or less."]}, "run_times": {"this_property": ["Our DFT code, r²SCAN single point (5 atoms, 5×5×5 k-mesh): 4 s on 4 vCPUs (AMD EPYC).", "Our DFT code, HSE06 single point (5 atoms, 128 k-points): 9 s on 16 vCPUs (AMD EPYC).", "Our DFT code, HSE06 single point with band energies (5 atoms, 128 k-points, bands at 2 k-points): 20 s on 16 vCPUs (AMD EPYC).", "Our DFT code, r²SCAN single point with band energies (5 atoms, 256 k-points, bands at 4 k-points): 6 s on 4 vCPUs (AMD EPYC).", "Our DFT code, r²SCAN DFPT permittivity and Born charges with their ground state (5 atoms, 5×5×5 k-mesh): 36 s on 4 vCPUs (AMD EPYC).", "Our DFT code, r²SCAN DFPT Γ-point phonons with their ground state (5 atoms, 5×5×5 k-mesh): 2.2 min on 4 vCPUs (AMD EPYC).", "pydefect, finite-size charge corrections, 38 runs: 2 to 3 s each on 4 vCPUs, summing to 78 s.", "Its runs, timed or not, include those on the perfect crystal, and any on an element, but not those behind its hull of competing phases."]}}